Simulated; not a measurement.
{"material": "amorphous SiO₂/largely crystalline HfO₂ with an oxide layer of 50% Ba and 50% Pa", "family": "dipole layers between amorphous silica and largely crystalline hafnia", "design": {"dopant": "Ba", "codopant": "Pa", "share": 50}, "added_cations_1e14_per_cm2": {"Ba": 3.63, "Pa": 3.63}, "method": "Learned potentials made this structure. NEP89 quenched the two films, and PET-MAD relaxed them, and then, with every mass set to 25 u, melted the middle of the stack at 5000 K, held it at 3200 K for 4.5 ps, cooled it to 1400 K in 9 ps and then to 100 K, and relaxed it. r²SCAN at 500 eV (PAW, Γ point, dipole correction) then relaxed it for up to 12 steps, towards 0.12 eV/Å. Atoms tagged 0 stayed where the potentials put them, and those tagged 2 moved as one body. The undoped stacks' and crystalline oxides' values were calculated beforehand in the DFT code, with the same PAW files. A threshold shift is the vacuum step of a blank, which is the same stack with a layer of HfO₂, less this stack's.", "check_against_measurements": "This method missed its check: for six elements, differences between mean shifts were 0.32 V off, where 0.25 was allowed and predicting no change gives 0.44. That supports a large change's direction, and not its size. The other quantities are unchecked. No measured shift was compared for Ba. No measured shift was compared for Pa.", "limits": "There is no silicon channel, gate metal or fixed charge, and the layer was put at the interface by hand. The potentials have no explicit long-range electrostatics. PET-MAD's energies favour large dipoles more than r²SCAN's do, so it probably exaggerates differences between layers. The slab's free faces can set its gap. The melt's height is fixed by an assumed volume for each oxide, which the added thickness mostly repeats.", "note": "This is one small glass. Its step scatters from glass to glass by 0.6 to 1.2 V, depending on the layer, so only the mean of many is a prediction. A state's shares are as the DFT code divides it among the atoms, and another division would give other shares.", "zero_of_the_shifts": "The blank only adds HfO₂ to HfO₂, which should shift nothing, yet its vacuum step lies 0.26 ± 0.05 V from that of the stack with no layer, for an unknown cause. So the zero of these shifts is unsure by about that much, and those from the blank were mostly more negative than the measured ones.", "threshold_shift_of_all_cells_V": {"mean": -0.665, "standard_error": 0.073, "cells": 128, "mean_from_the_stack_with_no_layer": -0.401}, "r2SCAN": {"vacuum_step_hafnia_less_silica_eV": -0.648, "slab_gap_eV": 3.008, "highest_filled_state_shares": {"O": 0.96, "Si": 0.0, "Hf": 0.04, "Ba": 0.0, "Pa": 0.0}, "lowest_empty_state_shares": {"O": 0.1, "Si": 0.0, "Hf": 0.0, "Ba": 0.0, "Pa": 0.9}, "threshold_shift_V": -0.303, "largest_force_left_eV_per_angstrom": 0.111, "dopants": {"Ba": {"effective_coordination_number": 4.68, "oxygen_bond_angstrom": 2.708, "share_of_its_oxygens_on_Si": 0.64, "share_of_its_oxygens_on_Hf": 0.36}, "Pa": {"effective_coordination_number": 5.08, "oxygen_bond_angstrom": 2.145, "share_of_its_oxygens_on_Si": 0.38, "share_of_its_oxygens_on_Hf": 0.57}}, "Si_O_Si_bridges": 41, "oxygens_on_one_Si": 15, "O_O_bonds": 0}, "structure_from_the_learned_potentials": {"cell_angstrom": [10.5, 10.5, 30.0], "elements": "O O O O Si O O Si O O O Si O O Si O O Si O O O O O O O O O O Si O Si O Si O O Si O Si O O O O Si O Si O O Si O O Si Si Si O O Si O O O O O Si Si O Si Si O Si Si Si O O O O O O O O O O Hf Hf Hf Hf Hf O Hf O O Hf Hf O O O O O O O O Hf O O O Hf Hf O Hf O O Hf Hf O Hf O O Hf O O O O O O Hf O O Hf Hf Hf O O Hf Hf Hf O Hf O O O O O O O O O O Ba O Pa Pa O O Ba Pa Ba O O O O O O O Pa O Ba O O", "tags": "0100001010110000100011001011011001110111011010101010100011111110001101102121212122212111221212222211221212211112222121111221121121112222111112211111111111111111111111", "positions_angstrom": [[1.927, 1.31, 7.755], [6.465, 0.48, 14.378], [3.949, 4.829, 5.984], [0.362, 1.265, 5.634], [1.901, 1.433, 6.122], [4.692, 8.739, 5.499], [4.586, 9.808, 12.697], [2.369, 4.428, 6.113], [1.234, 1.341, 13.322], [0.579, 6.617, 7.557], [0.987, 3.739, 11.991], [6.064, 6.871, 10.44], [9.398, 4.539, 7.335], [5.057, 4.369, 8.184], [8.849, 8.543, 6.179], [2.846, 0.21, 5.607], [9.118, 4.67, 16.868], [0.757, 1.27, 8.871], [10.086, 7.746, 5.458], [2.122, 8.178, 5.978], [7.96, 1.856, 16.052], [5.679, 6.898, 11.994], [7.41, 8.107, 5.546], [7.438, 3.297, 8.56], [5.243, 2.867, 10.076], [5.612, 6.641, 6.793], [4.934, 7.742, 9.533], [5.078, 10.226, 9.989], [5.364, 5.053, 6.753], [9.025, 3.555, 11.036], [4.744, 2.578, 11.566], [6.166, 9.104, 7.618], [8.04, 3.655, 7.083], [3.177, 2.195, 11.713], [0.223, 5.071, 9.686], [8.679, 8.381, 9.345], [9.86, 1.13, 8.067], [0.129, 0.138, 13.671], [10.109, 10.428, 12.027], [0.738, 2.551, 9.79], [2.357, 2.89, 5.56], [8.65, 9.994, 9.689], [5.032, 10.149, 14.28], [6.804, 4.389, 6.272], [1.961, 2.672, 12.722], [1.598, 4.3, 7.569], [4.507, 6.3, 15.862], [5.981, 8.136, 6.31], [0.476, 0.098, 15.497], [1.528, 5.65, 5.359], [5.741, 10.276, 11.542], [9.491, 1.085, 6.479], [6.122, 3.943, 9.288], [8.904, 10.156, 6.028], [3.611, 9.394, 7.805], [0.962, 7.053, 6.04], [10.139, 7.959, 20.385], [10.065, 8.214, 10.32], [7.509, 7.499, 9.962], [0.88, 10.43, 9.796], [6.364, 5.298, 10.111], [7.915, 0.516, 15.109], [7.754, 5.241, 16.082], [8.875, 8.168, 7.753], [4.966, 9.235, 8.696], [0.256, 5.11, 8.073], [5.156, 3.804, 12.524], [0.026, 3.736, 10.653], [3.306, 9.262, 6.206], [10.032, 9.876, 10.567], [7.058, 9.515, 11.859], [8.444, 2.309, 6.259], [2.513, 6.588, 24.579], [2.509, 0.02, 20.918], [2.509, 1.338, 24.582], [0.891, 6.303, 15.451], [6.011, 9.028, 24.638], [4.726, 3.764, 15.407], [4.258, 1.378, 22.628], [5.82, 0.077, 20.913], [9.512, 5.216, 23.108], [4.262, 2.631, 24.212], [0.762, 7.88, 24.209], [6.826, 2.4, 17.686], [7.76, 7.88, 24.209], [10.206, 8.107, 17.197], [0.872, 6.435, 20.432], [8.028, 6.333, 19.009], [7.76, 1.38, 22.627], [0.762, 2.63, 24.21], [9.064, 4.508, 19.139], [2.512, 9.028, 24.641], [2.371, 7.948, 20.306], [0.763, 4.102, 22.821], [0.757, 1.379, 22.626], [2.512, 3.779, 24.639], [9.51, 6.584, 24.58], [7.759, 6.63, 22.625], [3.911, 0.643, 14.886], [4.156, 9.411, 20.272], [6.01, 6.587, 24.58], [9.512, 3.776, 24.633], [0.196, 10.319, 18.608], [2.514, 10.466, 23.113], [0.716, 9.594, 20.352], [6.011, 1.338, 24.582], [6.011, 5.217, 23.109], [10.353, 2.904, 18.632], [0.492, 5.532, 18.65], [4.602, 4.829, 17.391], [0.716, 4.862, 16.72], [7.761, 9.353, 22.822], [6.011, 10.467, 23.112], [9.512, 9.024, 24.633], [6.012, 3.778, 24.636], [7.717, 0.416, 20.325], [4.259, 6.628, 22.623], [7.67, 0.666, 18.381], [9.654, 5.212, 20.933], [9.09, 0.773, 14.006], [6.107, 5.505, 21.025], [4.261, 4.101, 22.822], [4.261, 7.879, 24.21], [4.063, 9.606, 18.407], [7.796, 8.98, 19.931], [7.762, 2.631, 24.21], [7.32, 7.148, 20.663], [4.417, 8.19, 16.932], [4.261, 9.351, 22.823], [0.666, 2.97, 15.904], [0.906, 8.318, 15.613], [4.275, 6.065, 20.332], [9.513, 10.466, 23.11], [0.765, 9.353, 22.823], [2.512, 5.216, 23.109], [7.761, 4.103, 22.821], [9.596, 0.138, 21.033], [4.444, 4.338, 19.332], [2.639, 8.654, 16.229], [2.489, 5.242, 20.982], [7.65, 3.109, 19.354], [9.512, 1.334, 24.582], [0.76, 6.627, 22.625], [6.655, 4.498, 17.105], [4.199, 6.641, 18.349], [2.652, 2.637, 20.054], [2.997, 6.378, 13.057], [8.25, 8.386, 17.673], [4.32, 5.277, 13.926], [7.438, 4.934, 14.542], [0.647, 9.02, 13.692], [2.492, 8.359, 11.655], [3.139, 2.292, 15.952], [7.589, 7.742, 13.555], [7.82, 6.845, 16.148], [2.661, 4.231, 17.06], [5.42, 7.844, 20.482], [2.15, 1.46, 17.588], [6.311, 8.506, 17.678], [4.871, 2.384, 17.549], [8.257, 9.638, 15.819], [10.499, 1.373, 17.192], [5.767, 1.367, 11.928], [7.813, 2.964, 12.973], [5.235, 8.787, 15.081], [2.67, 3.461, 13.955]]}, "structure_after_r2SCAN": {"cell_angstrom": [10.5, 10.5, 30.0], "elements": "O O O O Si O O Si O O O Si O O Si O O Si O O O O O O O O O O Si O Si O Si O O Si O Si O O O O Si O Si O O Si O O Si Si Si O O Si O O O O O Si Si O Si Si O Si Si Si O O O O O O O O O O Hf Hf Hf Hf Hf O Hf O O Hf Hf O O O O O O O O Hf O O O Hf Hf O Hf O O Hf Hf O Hf O O Hf O O O O O O Hf O O Hf Hf Hf O O Hf Hf Hf O Hf O O O O O O O O O O Ba O Pa Pa O O Ba Pa Ba O O O O O O O Pa O Ba O O", "tags": "0100001010110000100011001011011001110111011010101010100011111110001101102121212122212111221212222211221212211112222121111221121121112222111112211111111111111111111111", "positions_angstrom": [[1.927, 1.31, 7.755], [6.406, 0.642, 14.313], [3.949, 4.829, 5.984], [0.362, 1.265, 5.634], [1.901, 1.433, 6.122], [4.692, 8.739, 5.499], [4.533, 9.887, 12.656], [2.369, 4.428, 6.113], [1.178, 1.364, 13.176], [0.579, 6.617, 7.557], [0.963, 3.798, 11.947], [6.12, 6.888, 10.467], [9.398, 4.539, 7.335], [5.057, 4.369, 8.184], [8.849, 8.543, 6.179], [2.846, 0.21, 5.607], [8.971, 4.78, 16.711], [0.757, 1.27, 8.871], [10.086, 7.746, 5.458], [2.122, 8.178, 5.978], [7.868, 1.981, 16.058], [5.854, 6.859, 12.064], [7.41, 8.107, 5.546], [7.438, 3.297, 8.56], [5.243, 2.891, 10.062], [5.612, 6.641, 6.793], [4.982, 7.768, 9.594], [5.054, 10.277, 9.945], [5.364, 5.053, 6.753], [8.99, 3.582, 11.024], [4.723, 2.629, 11.549], [6.166, 9.104, 7.618], [8.04, 3.655, 7.083], [3.156, 2.244, 11.633], [0.194, 5.088, 9.676], [8.686, 8.404, 9.338], [9.86, 1.13, 8.067], [0.022, 0.255, 13.63], [9.925, 10.539, 12.004], [0.701, 2.568, 9.766], [2.357, 2.89, 5.56], [8.615, 10.019, 9.64], [4.959, 10.313, 14.23], [6.804, 4.389, 6.272], [1.937, 2.708, 12.646], [1.598, 4.3, 7.569], [4.641, 6.505, 15.799], [5.981, 8.136, 6.31], [0.438, 0.254, 15.392], [1.528, 5.65, 5.359], [5.682, 10.333, 11.5], [9.491, 1.085, 6.479], [6.13, 3.955, 9.283], [8.904, 10.156, 6.028], [3.611, 9.394, 7.805], [0.962, 7.053, 6.04], [10.081, 8.219, 20.197], [10.036, 8.271, 10.359], [7.552, 7.486, 9.958], [0.855, 10.456, 9.828], [6.363, 5.315, 10.102], [7.827, 0.658, 15.084], [7.604, 5.441, 16.045], [8.875, 8.168, 7.753], [4.966, 9.235, 8.696], [0.256, 5.11, 8.073], [5.155, 3.855, 12.501], [-0.009, 3.752, 10.631], [3.306, 9.262, 6.206], [9.971, 9.94, 10.56], [6.987, 9.541, 11.794], [8.444, 2.309, 6.259], [2.219, 6.723, 24.543], [2.239, 0.104, 20.864], [2.215, 1.474, 24.546], [0.6, 6.502, 15.446], [5.717, 9.163, 24.601], [4.604, 3.993, 15.367], [3.964, 1.513, 22.591], [5.5, 0.187, 20.895], [9.218, 5.352, 23.071], [3.967, 2.766, 24.176], [0.468, 8.015, 24.173], [6.662, 2.54, 17.64], [7.466, 8.016, 24.173], [10.122, 8.451, 17.267], [0.69, 6.61, 20.395], [7.847, 6.497, 18.918], [7.466, 1.516, 22.591], [0.467, 2.765, 24.174], [8.92, 4.71, 19.038], [2.218, 9.164, 24.605], [2.413, 7.874, 20.294], [0.469, 4.237, 22.785], [0.463, 1.515, 22.589], [2.218, 3.915, 24.603], [9.216, 6.72, 24.543], [7.464, 6.766, 22.588], [3.85, 0.83, 14.791], [3.874, 9.45, 20.23], [5.715, 6.722, 24.543], [9.217, 3.911, 24.596], [-0.092, 10.756, 18.602], [2.22, 10.602, 23.076], [0.366, 9.966, 20.322], [5.717, 1.473, 24.546], [5.717, 5.352, 23.072], [10.338, 3.266, 18.398], [0.296, 5.818, 18.572], [4.465, 5.041, 17.325], [0.582, 5.028, 16.69], [7.467, 9.489, 22.785], [5.717, 10.602, 23.076], [9.218, 9.16, 24.597], [5.718, 3.914, 24.6], [7.358, 0.494, 20.295], [3.965, 6.763, 22.586], [7.216, 0.738, 18.362], [9.405, 5.422, 20.859], [9.012, 0.962, 13.998], [5.833, 5.623, 20.987], [3.967, 4.237, 22.786], [3.967, 8.014, 24.173], [3.868, 9.712, 18.361], [7.591, 9.068, 19.944], [7.468, 2.766, 24.174], [7.061, 7.204, 20.611], [4.315, 8.353, 16.871], [3.967, 9.487, 22.787], [0.594, 3.152, 15.747], [0.734, 8.505, 15.63], [3.982, 6.239, 20.282], [9.219, 10.602, 23.074], [0.471, 9.488, 22.787], [2.218, 5.352, 23.073], [7.467, 4.238, 22.784], [9.255, 0.349, 21.009], [4.245, 4.524, 19.256], [2.543, 8.672, 16.049], [2.219, 5.305, 20.933], [7.591, 3.239, 19.251], [9.218, 1.47, 24.546], [0.466, 6.763, 22.589], [6.54, 4.67, 17.069], [4.024, 6.814, 18.257], [2.647, 2.739, 19.952], [3.175, 6.478, 13.114], [8.134, 8.562, 17.684], [4.726, 5.554, 13.839], [7.136, 5.183, 14.498], [0.369, 9.085, 13.667], [2.356, 8.382, 11.821], [3.064, 2.534, 15.815], [7.869, 7.99, 13.487], [7.828, 7.03, 16.097], [2.536, 4.466, 16.947], [5.219, 7.966, 20.438], [1.99, 1.646, 17.411], [6.209, 8.562, 17.627], [4.712, 2.577, 17.476], [8.198, 9.786, 15.783], [10.392, 1.641, 17.034], [5.745, 1.416, 11.909], [7.756, 3.089, 12.961], [5.185, 8.991, 15.072], [2.637, 3.466, 13.877]]}, "run_times": ["melt and quench of 2 cells with the learned potential PET-MAD, 64 runs (166 atoms): 2,533 to 7,048 s each on 4 vCPUs (AMD EPYC, Intel Xeon).", "r²SCAN relaxation, 128 runs (166 atoms): 292 to 1,799 s each on 16 vCPUs (AMD EPYC, Intel Xeon).", "HSE06 single point, 4 runs (166 atoms): 450 to 884 s each on 16 vCPUs (AMD EPYC, Intel Xeon)."]}